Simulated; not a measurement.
{"formula": "AgMnTe2", "space_group": "Ibam", "property": "plasma frequency and Fermi velocity", "method": {"name": "r²SCAN+rVV10", "program": "The DFT code and BoltzTraP2 26.3.1", "known_error": "In our tests on 28 metals, its plasma frequencies missed the measured ones by 13% in the median and were mostly too high, most of all in the magnets Fe and FeSn, at 1.7 and 2.6 times the measured."}, "notes": ["BoltzTraP2 interpolated the bands from 1129 irreducible k-points. The sums over the Fermi surface are at 300 K, without spin–orbit coupling. The plasma frequency is Drude's, unscreened. All electrons are taken to have one mean free path λ, which isn't calculated. Correlations that make electrons heavier are left out.", "These are the figures of the magnetic order that is given, and can change much with that order.", "The remaining notes are on the crystal's structure and ground state.", "r²SCAN+rVV10 can give a metal moments that are too large, or that the real one lacks, and can choose the wrong order."], "values": {"plasma_frequency_eV": 2.44, "rms_fermi_velocity_1e5_m_per_s": 4.67, "resistivity_times_mean_free_path_1e-16_ohm_m2": 40.5, "lowest_plasma_frequency_eV": 2.21, "highest_plasma_frequency_eV": 2.68, "resistivity_times_mean_free_path_along_best_axis_1e-16_ohm_m2": 32.7, "resistivity_times_mean_free_path_along_worst_axis_1e-16_ohm_m2": 51.5, "spin_polarisation_of_current_percent": 100}, "structure": {"cell": {"a": 6.003, "b": 11.981, "c": 6.111}, "sites": [["Ag", "4a", 0, 0, 0.25], ["Mn", "4b", 0.5, 0, 0.25], ["Te", "8j", 0.2244, 0.355, 0]], "relaxed_in": "r²SCAN+rVV10", "starting_structure": "a calculated one from the Alexandria database"}, "ground_state": {"method": "r²SCAN+rVV10", "program": "dft", "energy_above_hull_meV_per_atom": 75, "magnetic_order": "ferromagnetic"}, "notes_on_the_results": {"notes": ["The plasma frequency is 2.68 eV along c, 2.41 along a and 2.21 along b, with a root mean square of 2.44.", "The resistivity times λ is 32.7 × 10⁻¹⁶ Ω m² along c, 41.6 along a and 51.5 along b, with a harmonic mean of 40.5.", "The mean plasma frequency is 2.44 eV for the majority spin and 0.00 eV for the minority spin, which add in squares. In these sums the two spins have 0.29 and 0.00 states per eV and atom. With one relaxation time, the current's spin polarisation is 100%, in favour of the majority spin."]}, "run_times": {"this_property": ["r²SCAN+rVV10 single point with band energies, 8 runs (8 atoms, 432 k-points, spin-polarised): from 12 s (bands at 65 k-points) to 75 s (bands at 320 k-points) on 16 vCPUs, summing to 5.6 min.", "BoltzTraP2, band interpolation and Boltzmann transport, 4 runs (8 atoms, 6 bands): from 2 s (65 irreducible k-points) to 7 s (1,129 irreducible k-points) on 4 vCPUs (AMD EPYC), summing to 15 s.", "Together these used 90 vCPU-minutes."]}}